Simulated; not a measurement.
{"material": "amorphous Al₀.₇Y₀.₃O₁.₅ on 4H-SiC", "family": "amorphous insulators on GaN and silicon carbide", "design": {"channel": "4H-SiC", "host": "Al", "guest": "Y", "share": 0.3, "nitrogen": 0}, "what": "one periodic stack of amorphous Al₀.₇Y₀.₃O₁.₅ and 4H-SiC(0001), with two interfaces", "formula": "Al31Y13C120H24O78Si120", "method": "Quenched from the melt with the learned potential PET-MAD, and partly relaxed in r²SCAN with the channel's inner planes held. The barriers use this stack's line-up, HSE06 edges for the channel, and dielectric-dependent PBE0 edges for the vibrating glass. The channel is two mirrored halves, whose backs are capped with hydrogen and face each other across a gap.", "check_against_measurements": {"summary": "Barriers for holes were compared with 18 photoemission values from three groups, mostly of simple oxides on GaN. A change of insulator within one group's values was 0.63 eV off, against 1.03 eV for predicting no change, but among the metal oxides alone it was hardly better than predicting no change. Barriers for electrons failed the same check (1.6 eV off, no better than no change), and oxynitrides, the interface's own dipole and the other properties are unchecked.", "properties": {"barrier for holes": {"bar": "missed, with an error in a change of 0.63 eV, where 0.5 was allowed and predicting no change gives 1.03", "least_change_taken_as_resolved": "0.65 eV"}}, "failed": {"barrier for electrons": "an error in a change of 1.63 eV, against a bar of 0.50 and 1.60 for predicting no change"}}, "known_limit": "Against 12 measured cases on GaN and SiC, ten of this method's conduction edges were within about 0.8 eV, as often high as low. MgO's was about 3 eV too low, and that of an oxide of Al and Ti 1.5 eV too high. So a change in the barrier for electrons between insulators was no better than predicting none.", "caveats": ["By our own rule, a cell is partly crystallised if its cations' strongest Bragg peak is over half a perfect crystal's. Glassy ones have 0.15 to 0.4 of it, and some lie between.", "The hybrid's gaps of these glasses can miss those of real films by about 2 eV either way. Silica's is 9.9 eV against a measured 8.9 (Afanas'ev and Stesmans, 2000), and MgO's barriers on GaN are 2.3 eV for holes and 0.1 for electrons, against a measured 1.2 and 2.8 (Supardan and colleagues, 2019)."], "against_photoemission": "This very pair wasn't compared. In the check's Al₂O₃ on 4H-SiC, the insulator's conduction edge over the channel's valence edge is 0.82 eV below one group's measured value, and the barrier for holes is 0.71 eV above one group's measured value. This design may miss by another amount.", "quench_ps": 13.8, "partly_crystallised": false, "strongest_bragg_peak_of_the_cations": 0.343, "barriers_ev": {"electrons": 0.934, "holes": 2.507}, "r2scan_gap_at_one_k_point_ev": 3.017, "largest_force_left_ev_angstrom": 0.1, "structure_from_learned_potential": {"lattice_angstrom": [[9.228, 5.328, 0.0], [-9.228, 5.328, 0.0], [0.0, 0.0, 44.673]], "sites_fractional": [["Si", 0.0057, 0.5015, 0.6129], ["Si", 0.1689, 0.8309, 0.6154], ["Si", 0.0086, 0.0054, 0.6136], ["Si", 0.1715, 0.335, 0.6137], ["Si", 0.3403, 0.6698, 0.6112], ["Si", 0.3394, 0.1706, 0.6133], ["Si", 0.5077, 0.509, 0.6136], ["Si", 0.6704, 0.8413, 0.6128], ["Si", 0.5024, 0.003, 0.6121], ["Si", 0.6701, 0.3346, 0.6143], ["Si", 0.8364, 0.6741, 0.6151], ["Si", 0.8349, 0.1732, 0.6146], ["C", 0.1704, 0.6672, 0.5992], ["C", 0.3336, 0.0001, 0.6001], ["C", 0.1735, 0.1704, 0.599], ["C", 0.3388, 0.5024, 0.599], ["C", 0.5037, 0.8379, 0.5982], ["C", 0.5065, 0.3396, 0.6002], ["C", 0.6718, 0.6741, 0.5993], ["C", 0.8385, 0.0069, 0.6005], ["C", 0.6689, 0.1704, 0.5988], ["C", 0.8367, 0.5034, 0.6013], ["C", 0.0044, 0.8345, 0.6002], ["C", 0.0026, 0.3347, 0.5998], ["Si", 0.1669, 0.6666, 0.5569], ["Si", 0.3325, 0.9995, 0.5574], ["Si", 0.1679, 0.1671, 0.5571], ["Si", 0.3343, 0.5, 0.5569], ["Si", 0.5007, 0.8342, 0.5564], ["Si", 0.5012, 0.3345, 0.5574], ["Si", 0.6677, 0.6681, 0.5571], ["Si", 0.8342, 0.0015, 0.5576], ["Si", 0.6672, 0.1676, 0.5569], ["Si", 0.8335, 0.5005, 0.5577], ["Si", 0.0007, 0.8333, 0.5577], ["Si", 0.0001, 0.3331, 0.5573], ["C", 0.1667, 0.5, 0.5431], ["C", 0.3333, 0.8333, 0.5431], ["C", 0.1667, 1.0, 0.5431], ["C", 0.3333, 0.3333, 0.5431], ["C", 0.5, 0.6667, 0.5431], ["C", 0.5, 0.1667, 0.5431], ["C", 0.6667, 0.5, 0.5431], ["C", 0.8333, 0.8333, 0.5431], ["C", 0.6667, 1.0, 0.5431], ["C", 0.8333, 0.3333, 0.5431], ["C", 0.0, 0.6667, 0.5431], ["C", 0.0, 0.1667, 0.5431], ["Si", 0.1667, 0.5, 0.5007], ["Si", 0.3333, 0.8333, 0.5007], ["Si", 0.1667, 1.0, 0.5007], ["Si", 0.3333, 0.3333, 0.5007], ["Si", 0.5, 0.6667, 0.5007], ["Si", 0.5, 0.1667, 0.5007], ["Si", 0.6667, 0.5, 0.5007], ["Si", 0.8333, 0.8333, 0.5007], ["Si", 0.6667, 1.0, 0.5007], ["Si", 0.8333, 0.3333, 0.5007], ["Si", 0.0, 0.6667, 0.5007], ["Si", 0.0, 0.1667, 0.5007], ["C", 0.1667, 0.6667, 0.4866], ["C", 0.3333, 0.0, 0.4866], ["C", 0.1667, 0.1667, 0.4866], ["C", 0.3333, 0.5, 0.4866], ["C", 0.5, 0.8333, 0.4866], ["C", 0.5, 0.3333, 0.4866], ["C", 0.6667, 0.6667, 0.4866], ["C", 0.8333, 0.0, 0.4866], ["C", 0.6667, 0.1667, 0.4866], ["C", 0.8333, 0.5, 0.4866], ["C", 0.0, 0.8333, 0.4866], ["C", 0.0, 0.3333, 0.4866], ["Si", 0.1667, 0.6667, 0.4443], ["Si", 0.3333, 0.0, 0.4443], ["Si", 0.1667, 0.1667, 0.4443], ["Si", 0.3333, 0.5, 0.4443], ["Si", 0.5, 0.8333, 0.4443], ["Si", 0.5, 0.3333, 0.4443], ["Si", 0.6667, 0.6667, 0.4443], ["Si", 0.8333, 0.0, 0.4443], ["Si", 0.6667, 0.1667, 0.4443], ["Si", 0.8333, 0.5, 0.4443], ["Si", 0.0, 0.8333, 0.4443], ["Si", 0.0, 0.3333, 0.4443], ["C", 1.0, 0.5, 0.4304], ["C", 0.1667, 0.8333, 0.4304], ["C", 0.0, 0.0, 0.4304], ["C", 0.1667, 0.3333, 0.4304], ["C", 0.3333, 0.6667, 0.4304], ["C", 0.3333, 0.1667, 0.4304], ["C", 0.5, 0.5, 0.4304], ["C", 0.6667, 0.8333, 0.4304], ["C", 0.5, 1.0, 0.4304], ["C", 0.6667, 0.3333, 0.4304], ["C", 0.8333, 0.6667, 0.4304], ["C", 0.8333, 0.1667, 0.4304], ["Si", 1.0, 0.5, 0.388], ["Si", 0.1667, 0.8333, 0.388], ["Si", 0.0, 0.0, 0.388], ["Si", 0.1667, 0.3333, 0.388], ["Si", 0.3333, 0.6667, 0.388], ["Si", 0.3333, 0.1667, 0.388], ["Si", 0.5, 0.5, 0.388], ["Si", 0.6667, 0.8333, 0.388], ["Si", 0.5, 1.0, 0.388], ["Si", 0.6667, 0.3333, 0.388], ["Si", 0.8333, 0.6667, 0.388], ["Si", 0.8333, 0.1667, 0.388], ["C", 0.1667, 0.6667, 0.3739], ["C", 0.3333, 0.0, 0.3739], ["C", 0.1667, 0.1667, 0.3739], ["C", 0.3333, 0.5, 0.3739], ["C", 0.5, 0.8333, 0.3739], ["C", 0.5, 0.3333, 0.3739], ["C", 0.6667, 0.6667, 0.3739], ["C", 0.8333, 0.0, 0.3739], ["C", 0.6667, 0.1667, 0.3739], ["C", 0.8333, 0.5, 0.3739], ["C", 0.0, 0.8333, 0.3739], ["C", 0.0, 0.3333, 0.3739], ["H", 0.1667, 0.6667, 0.3499], ["H", 0.3333, 0.0, 0.3499], ["H", 0.1667, 0.1667, 0.3499], ["H", 0.3333, 0.5, 0.3499], ["H", 0.5, 0.8333, 0.3499], ["H", 0.5, 0.3333, 0.3499], ["H", 0.6667, 0.6667, 0.3499], ["H", 0.8333, 0.0, 0.3499], ["H", 0.6667, 0.1667, 0.3499], ["H", 0.8333, 0.5, 0.3499], ["H", 0.0, 0.8333, 0.3499], ["H", 0.0, 0.3333, 0.3499], ["Si", 0.0016, 0.5055, 0.0004], ["Si", 0.1663, 0.8338, 0.0007], ["Si", 0.0036, 0.0028, 0.0024], ["Si", 0.1631, 0.3342, 0.0002], ["Si", 0.3364, 0.667, 0.9991], ["Si", 0.3325, 0.1714, 0.999], ["Si", 0.4988, 0.5038, 0.9992], ["Si", 0.6682, 0.8353, 0.0013], ["Si", 0.5015, 0.001, 0.9997], ["Si", 0.663, 0.3291, 0.9977], ["Si", 0.8299, 0.6656, 0.0005], ["Si", 0.8304, 0.1619, 0.0013], ["C", 0.1705, 0.6698, 0.0138], ["C", 0.3342, 0.0028, 0.0126], ["C", 0.1676, 0.1695, 0.0149], ["C", 0.3308, 0.4997, 0.0139], ["C", 0.5006, 0.8348, 0.0142], ["C", 0.5007, 0.3355, 0.0125], ["C", 0.6659, 0.668, 0.0145], ["C", 0.8353, 0.9996, 0.0148], ["C", 0.6657, 0.1665, 0.0141], ["C", 0.8294, 0.4977, 0.0131], ["C", 0.9999, 0.8333, 0.0147], ["C", 0.9964, 0.3335, 0.0138], ["Si", 0.1677, 0.6672, 0.0563], ["Si", 0.3337, 0.0006, 0.0559], ["Si", 0.1673, 0.1676, 0.0568], ["Si", 0.3329, 0.5, 0.0561], ["Si", 0.4997, 0.8334, 0.0564], ["Si", 0.5004, 0.3339, 0.0556], ["Si", 0.6663, 0.6667, 0.0565], ["Si", 0.8335, 0.9998, 0.0571], ["Si", 0.6664, 0.167, 0.0564], ["Si", 0.8319, 0.4989, 0.0559], ["Si", 1.0, 0.8331, 0.0568], ["Si", 0.9993, 0.3335, 0.0563], ["C", 0.1667, 0.5, 0.0703], ["C", 0.3333, 0.8333, 0.0703], ["C", 0.1667, 1.0, 0.0703], ["C", 0.3333, 0.3333, 0.0703], ["C", 0.5, 0.6667, 0.0703], ["C", 0.5, 0.1667, 0.0703], ["C", 0.6667, 0.5, 0.0703], ["C", 0.8333, 0.8333, 0.0703], ["C", 0.6667, 1.0, 0.0703], ["C", 0.8333, 0.3333, 0.0703], ["C", 0.0, 0.6667, 0.0703], ["C", 0.0, 0.1667, 0.0703], ["Si", 0.1667, 0.5, 0.1127], ["Si", 0.3333, 0.8333, 0.1127], ["Si", 0.1667, 1.0, 0.1127], ["Si", 0.3333, 0.3333, 0.1127], ["Si", 0.5, 0.6667, 0.1127], ["Si", 0.5, 0.1667, 0.1127], ["Si", 0.6667, 0.5, 0.1127], ["Si", 0.8333, 0.8333, 0.1127], ["Si", 0.6667, 1.0, 0.1127], ["Si", 0.8333, 0.3333, 0.1127], ["Si", 0.0, 0.6667, 0.1127], ["Si", 0.0, 0.1667, 0.1127], ["C", 0.1667, 0.6667, 0.1268], ["C", 0.3333, 0.0, 0.1268], ["C", 0.1667, 0.1667, 0.1268], ["C", 0.3333, 0.5, 0.1268], ["C", 0.5, 0.8333, 0.1268], ["C", 0.5, 0.3333, 0.1268], ["C", 0.6667, 0.6667, 0.1268], ["C", 0.8333, 0.0, 0.1268], ["C", 0.6667, 0.1667, 0.1268], ["C", 0.8333, 0.5, 0.1268], ["C", 0.0, 0.8333, 0.1268], ["C", 0.0, 0.3333, 0.1268], ["Si", 0.1667, 0.6667, 0.1691], ["Si", 0.3333, 0.0, 0.1691], ["Si", 0.1667, 0.1667, 0.1691], ["Si", 0.3333, 0.5, 0.1691], ["Si", 0.5, 0.8333, 0.1691], ["Si", 0.5, 0.3333, 0.1691], ["Si", 0.6667, 0.6667, 0.1691], ["Si", 0.8333, 0.0, 0.1691], ["Si", 0.6667, 0.1667, 0.1691], ["Si", 0.8333, 0.5, 0.1691], ["Si", 0.0, 0.8333, 0.1691], ["Si", 0.0, 0.3333, 0.1691], ["C", 1.0, 0.5, 0.1831], ["C", 0.1667, 0.8333, 0.1831], ["C", 0.0, 0.0, 0.1831], ["C", 0.1667, 0.3333, 0.1831], ["C", 0.3333, 0.6667, 0.1831], ["C", 0.3333, 0.1667, 0.1831], ["C", 0.5, 0.5, 0.1831], ["C", 0.6667, 0.8333, 0.1831], ["C", 0.5, 1.0, 0.1831], ["C", 0.6667, 0.3333, 0.1831], ["C", 0.8333, 0.6667, 0.1831], ["C", 0.8333, 0.1667, 0.1831], ["Si", 1.0, 0.5, 0.2254], ["Si", 0.1667, 0.8333, 0.2254], ["Si", 0.0, 0.0, 0.2254], ["Si", 0.1667, 0.3333, 0.2254], ["Si", 0.3333, 0.6667, 0.2254], ["Si", 0.3333, 0.1667, 0.2254], ["Si", 0.5, 0.5, 0.2254], ["Si", 0.6667, 0.8333, 0.2254], ["Si", 0.5, 1.0, 0.2254], ["Si", 0.6667, 0.3333, 0.2254], ["Si", 0.8333, 0.6667, 0.2254], ["Si", 0.8333, 0.1667, 0.2254], ["C", 0.1667, 0.6667, 0.2396], ["C", 0.3333, 0.0, 0.2396], ["C", 0.1667, 0.1667, 0.2396], ["C", 0.3333, 0.5, 0.2396], ["C", 0.5, 0.8333, 0.2396], ["C", 0.5, 0.3333, 0.2396], ["C", 0.6667, 0.6667, 0.2396], ["C", 0.8333, 0.0, 0.2396], ["C", 0.6667, 0.1667, 0.2396], ["C", 0.8333, 0.5, 0.2396], ["C", 0.0, 0.8333, 0.2396], ["C", 0.0, 0.3333, 0.2396], ["H", 0.1667, 0.6667, 0.2635], ["H", 0.3333, 0.0, 0.2635], ["H", 0.1667, 0.1667, 0.2635], ["H", 0.3333, 0.5, 0.2635], ["H", 0.5, 0.8333, 0.2635], ["H", 0.5, 0.3333, 0.2635], ["H", 0.6667, 0.6667, 0.2635], ["H", 0.8333, 0.0, 0.2635], ["H", 0.6667, 0.1667, 0.2635], ["H", 0.8333, 0.5, 0.2635], ["H", 0.0, 0.8333, 0.2635], ["H", 0.0, 0.3333, 0.2635], ["O", 0.6784, 0.1363, 0.9158], ["O", 0.6773, 0.2946, 0.7488], ["O", 0.2084, 0.3909, 0.7452], ["Al", 0.193, 0.4494, 0.7809], ["Al", 0.6502, 0.3682, 0.8692], ["Al", 0.5272, 0.1712, 0.9309], ["O", 0.3255, 0.9162, 0.7445], ["O", 0.9318, 0.7319, 0.7807], ["Al", 0.4582, 0.4722, 0.7691], ["O", 0.0158, 0.5011, 0.651], ["O", 0.7588, 0.2181, 0.8069], ["O", 0.8217, 0.5297, 0.8904], ["Al", 0.4809, 0.946, 0.7219], ["Al", 0.5089, 0.0364, 0.8375], ["O", 0.8178, 0.0067, 0.8985], ["O", 0.3561, 0.6758, 0.9624], ["O", 0.5573, 0.4147, 0.6999], ["Al", 0.9161, 0.3264, 0.8301], ["Y", 0.2929, 0.8031, 0.9284], ["O", 0.0218, 0.3763, 0.9014], ["O", 0.2717, 0.6346, 0.7654], ["O", 0.0473, 0.5037, 0.8448], ["O", 0.6377, 0.0058, 0.8559], ["O", 0.5025, 0.5284, 0.9637], ["Al", 0.6945, 0.5579, 0.6797], ["O", 0.9189, 0.3283, 0.7069], ["O", 0.0079, 0.5159, 0.9644], ["Al", 0.1647, 0.1771, 0.9471], ["Al", 0.9501, 0.1761, 0.7163], ["Al", 0.8546, 0.3759, 0.6739], ["O", 0.6723, 0.3253, 0.6529], ["O", 0.0215, 0.0077, 0.649], ["O", 0.0984, 0.0461, 0.7779], ["Y", 0.3175, 0.115, 0.8777], ["O", 0.1454, 0.3137, 0.9639], ["O", 0.8149, 0.1372, 0.9644], ["Al", 0.1881, 0.6554, 0.6662], ["Al", 0.4964, 0.1533, 0.6713], ["Al", 0.7757, 0.1371, 0.8792], ["O", 0.8151, 0.1846, 0.6515], ["O", 0.3204, 0.1801, 0.9624], ["O", 0.0211, 0.0053, 0.9644], ["Al", 0.5297, 0.6818, 0.9434], ["Y", 0.2193, 0.0647, 0.7383], ["Al", 0.9504, 0.9575, 0.886], ["O", 0.5334, 0.283, 0.8999], ["O", 0.4218, 0.6449, 0.8501], ["O", 0.3663, 0.1803, 0.6499], ["O", 0.8413, 0.6839, 0.9642], ["O", 0.0984, 0.1477, 0.7091], ["O", 0.6303, 0.662, 0.9129], ["O", 0.193, 0.6439, 0.7054], ["O", 0.4321, 0.2968, 0.7585], ["Y", 0.0684, 0.1348, 0.8194], ["Y", 0.7702, 0.6788, 0.8206], ["O", 0.6202, 0.5336, 0.7887], ["O", 0.3551, 0.025, 0.9182], ["Al", 0.9913, 0.6149, 0.7941], ["O", 0.5944, 0.1002, 0.6988], ["O", 0.8417, 0.5231, 0.6946], ["O", 0.0514, 0.3308, 0.804], ["O", 0.8385, 0.5133, 0.8177], ["Y", 0.2521, 0.7137, 0.8468], ["Y", 0.8761, 0.3336, 0.9392], ["O", 0.6536, 0.8496, 0.6497], ["Al", 0.1017, 0.283, 0.8827], ["Y", 0.0156, 0.6571, 0.7258], ["Y", 0.6345, 0.3349, 0.7968], ["Al", 0.6681, 0.0103, 0.6731], ["O", 0.255, 0.329, 0.8591], ["O", 0.8506, 0.9233, 0.8063], ["O", 0.1778, 0.3352, 0.6492], ["O", 0.5196, 0.83, 0.698], ["O", 0.9635, 0.4969, 0.7629], ["O", 0.5125, 0.005, 0.9624], ["Al", 0.9933, 0.8344, 0.9505], ["Y", 0.6092, 0.8021, 0.8771], ["O", 0.5497, 0.8906, 0.7518], ["Y", 0.9086, 0.8968, 0.687], ["O", 0.8068, 0.7829, 0.8669], ["O", 0.1714, 0.802, 0.6517], ["O", 0.8244, 0.679, 0.6516], ["O", 0.7848, 0.8713, 0.7495], ["Al", 0.6205, 0.7799, 0.7298], ["O", 0.1499, 0.831, 0.9633], ["O", 0.8768, 0.1755, 0.7526], ["O", 0.6658, 0.8447, 0.964], ["O", 0.3419, 0.445, 0.8014], ["O", 0.3963, 0.1529, 0.7053], ["O", 0.3479, 0.9406, 0.8586], ["O", 0.5241, 0.2128, 0.8401], ["O", 0.5792, 0.4831, 0.8498], ["Al", 0.6583, 0.9896, 0.9412], ["O", 0.9565, 0.8321, 0.9128], ["O", 0.5169, 0.8276, 0.9191], ["O", 0.6556, 0.3051, 0.9604], ["O", 0.8099, 0.0263, 0.6971], ["O", 0.1249, 0.1634, 0.9086], ["Al", 0.7898, 0.6726, 0.8998], ["O", 0.4726, 0.9344, 0.8041], ["Al", 0.4057, 0.4744, 0.8406], ["Al", 0.9814, 0.5062, 0.8809], ["Al", 0.5049, 0.6803, 0.6727], ["Y", 0.7185, 0.0123, 0.7842], ["O", 0.3472, 0.6754, 0.6484], ["Al", 0.3404, 0.8195, 0.7767], ["Y", 0.3068, 0.3175, 0.6831], ["O", 0.3628, 0.5371, 0.6939], ["O", 0.0877, 0.0206, 0.8585], ["O", 0.1761, 0.739, 0.8024], ["O", 0.6745, 0.7066, 0.6965], ["O", 0.5135, 0.015, 0.649], ["O", 0.1433, 0.6715, 0.8925], ["Al", 0.3007, 0.5668, 0.7282], ["Al", 0.5386, 0.2959, 0.7277], ["O", 0.5229, 0.5316, 0.6506], ["Al", 0.9292, 0.8888, 0.7703], ["Al", 0.855, 0.3252, 0.7452], ["O", 0.9495, 0.1988, 0.8558], ["O", 0.7931, 0.3115, 0.8658], ["O", 0.026, 0.8618, 0.7247], ["O", 0.4849, 0.6129, 0.7451]]}, "structure_after_r2scan": {"lattice_angstrom": [[9.228, 5.328, 0.0], [-9.228, 5.328, 0.0], [0.0, 0.0, 44.673]], "sites_fractional": [["Si", 0.002, 0.4984, 0.6127], ["Si", 0.1666, 0.8291, 0.6152], ["Si", 0.0061, 0.0025, 0.6137], ["Si", 0.1682, 0.332, 0.6136], ["Si", 0.3374, 0.6671, 0.6113], ["Si", 0.3375, 0.1678, 0.6131], ["Si", 0.5043, 0.5058, 0.6134], ["Si", 0.668, 0.8382, 0.6132], ["Si", 0.5005, 0.0006, 0.6122], ["Si", 0.6677, 0.3317, 0.6142], ["Si", 0.8328, 0.6705, 0.6151], ["Si", 0.8323, 0.1701, 0.6147], ["C", 0.1678, 0.6648, 0.5993], ["C", 0.332, 0.9978, 0.5999], ["C", 0.1712, 0.1677, 0.599], ["C", 0.3358, 0.5001, 0.599], ["C", 0.5016, 0.8353, 0.5985], ["C", 0.5044, 0.3373, 0.6001], ["C", 0.6691, 0.6715, 0.5994], ["C", 0.8362, 0.0042, 0.6006], ["C", 0.6668, 0.1678, 0.5988], ["C", 0.8341, 0.5011, 0.6012], ["C", 0.0016, 0.832, 0.6003], ["C", 0.9999, 0.3324, 0.5997], ["Si", 0.1665, 0.6662, 0.557], ["Si", 0.3322, 0.9991, 0.5574], ["Si", 0.1676, 0.1667, 0.5572], ["Si", 0.3338, 0.4996, 0.557], ["Si", 0.5004, 0.8337, 0.5566], ["Si", 0.501, 0.3343, 0.5574], ["Si", 0.6673, 0.6679, 0.5572], ["Si", 0.8338, 0.001, 0.5577], ["Si", 0.6668, 0.1671, 0.557], ["Si", 0.8331, 0.5001, 0.5577], ["Si", 0.0003, 0.8327, 0.5578], ["Si", 0.9996, 0.3326, 0.5573], ["C", 0.1667, 0.5, 0.5431], ["C", 0.3333, 0.8333, 0.5431], ["C", 0.1667, 1.0, 0.5431], ["C", 0.3333, 0.3333, 0.5431], ["C", 0.5, 0.6667, 0.5431], ["C", 0.5, 0.1667, 0.5431], ["C", 0.6667, 0.5, 0.5431], ["C", 0.8333, 0.8333, 0.5431], ["C", 0.6667, 1.0, 0.5431], ["C", 0.8333, 0.3333, 0.5431], ["C", 0.0, 0.6667, 0.5431], ["C", 0.0, 0.1667, 0.5431], ["Si", 0.1667, 0.5, 0.5007], ["Si", 0.3333, 0.8333, 0.5007], ["Si", 0.1667, 1.0, 0.5007], ["Si", 0.3333, 0.3333, 0.5007], ["Si", 0.5, 0.6667, 0.5007], ["Si", 0.5, 0.1667, 0.5007], ["Si", 0.6667, 0.5, 0.5007], ["Si", 0.8333, 0.8333, 0.5007], ["Si", 0.6667, 1.0, 0.5007], ["Si", 0.8333, 0.3333, 0.5007], ["Si", 0.0, 0.6667, 0.5007], ["Si", 0.0, 0.1667, 0.5007], ["C", 0.1667, 0.6667, 0.4866], ["C", 0.3333, 0.0, 0.4866], ["C", 0.1667, 0.1667, 0.4866], ["C", 0.3333, 0.5, 0.4866], ["C", 0.5, 0.8333, 0.4866], ["C", 0.5, 0.3333, 0.4866], ["C", 0.6667, 0.6667, 0.4866], ["C", 0.8333, 0.0, 0.4866], ["C", 0.6667, 0.1667, 0.4866], ["C", 0.8333, 0.5, 0.4866], ["C", 0.0, 0.8333, 0.4866], ["C", 0.0, 0.3333, 0.4866], ["Si", 0.1667, 0.6667, 0.4443], ["Si", 0.3333, 0.0, 0.4443], ["Si", 0.1667, 0.1667, 0.4443], ["Si", 0.3333, 0.5, 0.4443], ["Si", 0.5, 0.8333, 0.4443], ["Si", 0.5, 0.3333, 0.4443], ["Si", 0.6667, 0.6667, 0.4443], ["Si", 0.8333, 0.0, 0.4443], ["Si", 0.6667, 0.1667, 0.4443], ["Si", 0.8333, 0.5, 0.4443], ["Si", 0.0, 0.8333, 0.4443], ["Si", 0.0, 0.3333, 0.4443], ["C", 1.0, 0.5, 0.4304], ["C", 0.1667, 0.8333, 0.4304], ["C", 0.0, 0.0, 0.4304], ["C", 0.1667, 0.3333, 0.4304], ["C", 0.3333, 0.6667, 0.4304], ["C", 0.3333, 0.1667, 0.4304], ["C", 0.5, 0.5, 0.4304], ["C", 0.6667, 0.8333, 0.4304], ["C", 0.5, 1.0, 0.4304], ["C", 0.6667, 0.3333, 0.4304], ["C", 0.8333, 0.6667, 0.4304], ["C", 0.8333, 0.1667, 0.4304], ["Si", 1.0, 0.5, 0.388], ["Si", 0.1667, 0.8333, 0.388], ["Si", 0.0, 0.0, 0.388], ["Si", 0.1667, 0.3333, 0.388], ["Si", 0.3333, 0.6667, 0.388], ["Si", 0.3333, 0.1667, 0.388], ["Si", 0.5, 0.5, 0.388], ["Si", 0.6667, 0.8333, 0.388], ["Si", 0.5, 1.0, 0.388], ["Si", 0.6667, 0.3333, 0.388], ["Si", 0.8333, 0.6667, 0.388], ["Si", 0.8333, 0.1667, 0.388], ["C", 0.1667, 0.6667, 0.3739], ["C", 0.3333, 0.0, 0.3739], ["C", 0.1667, 0.1667, 0.3739], ["C", 0.3333, 0.5, 0.3739], ["C", 0.5, 0.8333, 0.3739], ["C", 0.5, 0.3333, 0.3739], ["C", 0.6667, 0.6667, 0.3739], ["C", 0.8333, 0.0, 0.3739], ["C", 0.6667, 0.1667, 0.3739], ["C", 0.8333, 0.5, 0.3739], ["C", 0.0, 0.8333, 0.3739], ["C", 0.0, 0.3333, 0.3739], ["H", 0.1667, 0.6667, 0.3499], ["H", 0.3333, 0.0, 0.3499], ["H", 0.1667, 0.1667, 0.3499], ["H", 0.3333, 0.5, 0.3499], ["H", 0.5, 0.8333, 0.3499], ["H", 0.5, 0.3333, 0.3499], ["H", 0.6667, 0.6667, 0.3499], ["H", 0.8333, 0.0, 0.3499], ["H", 0.6667, 0.1667, 0.3499], ["H", 0.8333, 0.5, 0.3499], ["H", 0.0, 0.8333, 0.3499], ["H", 0.0, 0.3333, 0.3499], ["Si", 0.9998, 0.5025, 0.9999], ["Si", 0.1645, 0.8311, 0.0004], ["Si", 0.0013, 0.0002, 0.0023], ["Si", 0.1617, 0.3316, 0.9999], ["Si", 0.334, 0.6644, 0.999], ["Si", 0.3305, 0.1687, 0.9988], ["Si", 0.4965, 0.5013, 0.9991], ["Si", 0.666, 0.8328, 0.0011], ["Si", 0.4998, 0.9987, 0.9993], ["Si", 0.6602, 0.3264, 0.9976], ["Si", 0.8276, 0.6629, 0.0006], ["Si", 0.8289, 0.1602, 0.0006], ["C", 0.1683, 0.6673, 0.0137], ["C", 0.3325, 0.0006, 0.0124], ["C", 0.1657, 0.1669, 0.0148], ["C", 0.3289, 0.4973, 0.0139], ["C", 0.4989, 0.8327, 0.014], ["C", 0.4985, 0.3333, 0.0124], ["C", 0.6641, 0.6659, 0.0144], ["C", 0.8334, 0.9977, 0.0145], ["C", 0.6643, 0.1645, 0.0139], ["C", 0.828, 0.4956, 0.013], ["C", 0.9982, 0.8311, 0.0146], ["C", 0.9953, 0.3315, 0.0135], ["Si", 0.1674, 0.6667, 0.0561], ["Si", 0.3335, 0.0003, 0.0557], ["Si", 0.167, 0.1671, 0.0566], ["Si", 0.3323, 0.4995, 0.056], ["Si", 0.4995, 0.8331, 0.0562], ["Si", 0.5, 0.3334, 0.0555], ["Si", 0.666, 0.6663, 0.0564], ["Si", 0.8333, 0.9995, 0.0568], ["Si", 0.6662, 0.1666, 0.0561], ["Si", 0.8315, 0.4983, 0.0557], ["Si", 0.9997, 0.8328, 0.0567], ["Si", 0.999, 0.333, 0.0561], ["C", 0.1667, 0.5, 0.0703], ["C", 0.3333, 0.8333, 0.0703], ["C", 0.1667, 1.0, 0.0703], ["C", 0.3333, 0.3333, 0.0703], ["C", 0.5, 0.6667, 0.0703], ["C", 0.5, 0.1667, 0.0703], ["C", 0.6667, 0.5, 0.0703], ["C", 0.8333, 0.8333, 0.0703], ["C", 0.6667, 1.0, 0.0703], ["C", 0.8333, 0.3333, 0.0703], ["C", 0.0, 0.6667, 0.0703], ["C", 0.0, 0.1667, 0.0703], ["Si", 0.1667, 0.5, 0.1127], ["Si", 0.3333, 0.8333, 0.1127], ["Si", 0.1667, 1.0, 0.1127], ["Si", 0.3333, 0.3333, 0.1127], ["Si", 0.5, 0.6667, 0.1127], ["Si", 0.5, 0.1667, 0.1127], ["Si", 0.6667, 0.5, 0.1127], ["Si", 0.8333, 0.8333, 0.1127], ["Si", 0.6667, 1.0, 0.1127], ["Si", 0.8333, 0.3333, 0.1127], ["Si", 0.0, 0.6667, 0.1127], ["Si", 0.0, 0.1667, 0.1127], ["C", 0.1667, 0.6667, 0.1268], ["C", 0.3333, 0.0, 0.1268], ["C", 0.1667, 0.1667, 0.1268], ["C", 0.3333, 0.5, 0.1268], ["C", 0.5, 0.8333, 0.1268], ["C", 0.5, 0.3333, 0.1268], ["C", 0.6667, 0.6667, 0.1268], ["C", 0.8333, 0.0, 0.1268], ["C", 0.6667, 0.1667, 0.1268], ["C", 0.8333, 0.5, 0.1268], ["C", 0.0, 0.8333, 0.1268], ["C", 0.0, 0.3333, 0.1268], ["Si", 0.1667, 0.6667, 0.1691], ["Si", 0.3333, 0.0, 0.1691], ["Si", 0.1667, 0.1667, 0.1691], ["Si", 0.3333, 0.5, 0.1691], ["Si", 0.5, 0.8333, 0.1691], ["Si", 0.5, 0.3333, 0.1691], ["Si", 0.6667, 0.6667, 0.1691], ["Si", 0.8333, 0.0, 0.1691], ["Si", 0.6667, 0.1667, 0.1691], ["Si", 0.8333, 0.5, 0.1691], ["Si", 0.0, 0.8333, 0.1691], ["Si", 0.0, 0.3333, 0.1691], ["C", 1.0, 0.5, 0.1831], ["C", 0.1667, 0.8333, 0.1831], ["C", 0.0, 0.0, 0.1831], ["C", 0.1667, 0.3333, 0.1831], ["C", 0.3333, 0.6667, 0.1831], ["C", 0.3333, 0.1667, 0.1831], ["C", 0.5, 0.5, 0.1831], ["C", 0.6667, 0.8333, 0.1831], ["C", 0.5, 1.0, 0.1831], ["C", 0.6667, 0.3333, 0.1831], ["C", 0.8333, 0.6667, 0.1831], ["C", 0.8333, 0.1667, 0.1831], ["Si", 1.0, 0.5, 0.2254], ["Si", 0.1667, 0.8333, 0.2254], ["Si", 0.0, 0.0, 0.2254], ["Si", 0.1667, 0.3333, 0.2254], ["Si", 0.3333, 0.6667, 0.2254], ["Si", 0.3333, 0.1667, 0.2254], ["Si", 0.5, 0.5, 0.2254], ["Si", 0.6667, 0.8333, 0.2254], ["Si", 0.5, 1.0, 0.2254], ["Si", 0.6667, 0.3333, 0.2254], ["Si", 0.8333, 0.6667, 0.2254], ["Si", 0.8333, 0.1667, 0.2254], ["C", 0.1667, 0.6667, 0.2396], ["C", 0.3333, 0.0, 0.2396], ["C", 0.1667, 0.1667, 0.2396], ["C", 0.3333, 0.5, 0.2396], ["C", 0.5, 0.8333, 0.2396], ["C", 0.5, 0.3333, 0.2396], ["C", 0.6667, 0.6667, 0.2396], ["C", 0.8333, 0.0, 0.2396], ["C", 0.6667, 0.1667, 0.2396], ["C", 0.8333, 0.5, 0.2396], ["C", 0.0, 0.8333, 0.2396], ["C", 0.0, 0.3333, 0.2396], ["H", 0.1667, 0.6667, 0.2635], ["H", 0.3333, 0.0, 0.2635], ["H", 0.1667, 0.1667, 0.2635], ["H", 0.3333, 0.5, 0.2635], ["H", 0.5, 0.8333, 0.2635], ["H", 0.5, 0.3333, 0.2635], ["H", 0.6667, 0.6667, 0.2635], ["H", 0.8333, 0.0, 0.2635], ["H", 0.6667, 0.1667, 0.2635], ["H", 0.8333, 0.5, 0.2635], ["H", 0.0, 0.8333, 0.2635], ["H", 0.0, 0.3333, 0.2635], ["O", 0.671, 0.129, 0.9155], ["O", 0.6555, 0.2756, 0.7497], ["O", 0.151, 0.3654, 0.7411], ["Al", 0.1677, 0.4243, 0.779], ["Al", 0.6392, 0.3579, 0.8691], ["Al", 0.5185, 0.1609, 0.9312], ["O", 0.3069, 0.897, 0.7437], ["O", 0.9177, 0.7138, 0.781], ["Al", 0.4479, 0.4578, 0.7696], ["O", 0.0094, 0.4973, 0.6509], ["O", 0.7478, 0.2059, 0.8064], ["O", 0.811, 0.5157, 0.891], ["Al", 0.4661, 0.9283, 0.722], ["Al", 0.4932, 0.0206, 0.8378], ["O", 0.8069, 0.995, 0.899], ["O", 0.3513, 0.6715, 0.9622], ["O", 0.5489, 0.3968, 0.6986], ["Al", 0.9056, 0.3051, 0.8297], ["Y", 0.2824, 0.7903, 0.9274], ["O", 0.0103, 0.3636, 0.9002], ["O", 0.2468, 0.6113, 0.7639], ["O", 0.0337, 0.4894, 0.8418], ["O", 0.6229, 0.9947, 0.8567], ["O", 0.4983, 0.5242, 0.9637], ["Al", 0.6875, 0.5476, 0.6799], ["O", 0.9044, 0.3204, 0.7081], ["O", 0.0045, 0.5098, 0.9639], ["Al", 0.1606, 0.1714, 0.947], ["Al", 0.9578, 0.1804, 0.7185], ["Al", 0.8497, 0.3717, 0.6743], ["O", 0.6705, 0.3224, 0.6528], ["O", 0.0178, 0.0032, 0.6492], ["O", 0.0677, 0.0203, 0.776], ["Y", 0.3071, 0.1042, 0.8776], ["O", 0.1453, 0.3102, 0.9636], ["O", 0.8128, 0.1366, 0.9637], ["Al", 0.1804, 0.6516, 0.6658], ["Al", 0.4913, 0.1463, 0.6717], ["Al", 0.7644, 0.1259, 0.8793], ["O", 0.8117, 0.1803, 0.6516], ["O", 0.3176, 0.1749, 0.9621], ["O", 0.0182, 0.0004, 0.9643], ["Al", 0.5246, 0.6769, 0.9434], ["Y", 0.2095, 0.052, 0.7389], ["Al", 0.9404, 0.945, 0.8868], ["O", 0.524, 0.2718, 0.8998], ["O", 0.415, 0.6343, 0.8487], ["O", 0.364, 0.1755, 0.6496], ["O", 0.8372, 0.6794, 0.9643], ["O", 0.0931, 0.1313, 0.7091], ["O", 0.6223, 0.6527, 0.9129], ["O", 0.181, 0.6329, 0.7046], ["O", 0.4059, 0.2814, 0.7564], ["Y", 0.0356, 0.0985, 0.8188], ["Y", 0.7538, 0.673, 0.8199], ["O", 0.6111, 0.5192, 0.787], ["O", 0.3475, 0.0134, 0.9178], ["Al", 0.9761, 0.5977, 0.7966], ["O", 0.5839, 0.0855, 0.6995], ["O", 0.8366, 0.519, 0.6953], ["O", 0.0349, 0.3025, 0.8033], ["O", 0.8221, 0.508, 0.8202], ["Y", 0.2432, 0.7013, 0.8458], ["Y", 0.8662, 0.3327, 0.9381], ["O", 0.6526, 0.8457, 0.6504], ["Al", 0.091, 0.2689, 0.8823], ["Y", 0.0065, 0.6386, 0.7284], ["Y", 0.6302, 0.3271, 0.7988], ["Al", 0.6689, 0.0082, 0.6739], ["O", 0.2445, 0.3189, 0.8593], ["O", 0.8168, 0.91, 0.8112], ["O", 0.1703, 0.3284, 0.6491], ["O", 0.5122, 0.8162, 0.6987], ["O", 0.9384, 0.4745, 0.7653], ["O", 0.5101, 0.0017, 0.962], ["Al", 0.9896, 0.8288, 0.9508], ["Y", 0.6016, 0.7905, 0.8767], ["O", 0.521, 0.8622, 0.7528], ["Y", 0.8969, 0.8887, 0.6861], ["O", 0.7984, 0.7687, 0.8676], ["O", 0.1684, 0.8005, 0.6514], ["O", 0.8166, 0.6718, 0.6516], ["O", 0.7557, 0.8421, 0.752], ["Al", 0.5967, 0.7542, 0.7306], ["O", 0.1464, 0.8252, 0.9631], ["O", 0.8555, 0.1548, 0.7525], ["O", 0.6622, 0.8402, 0.9637], ["O", 0.3249, 0.4312, 0.7996], ["O", 0.3837, 0.1359, 0.7052], ["O", 0.3306, 0.9261, 0.8581], ["O", 0.5115, 0.198, 0.8403], ["O", 0.5637, 0.4672, 0.8484], ["Al", 0.655, 0.9837, 0.9405], ["O", 0.9503, 0.8215, 0.9131], ["O", 0.5096, 0.8191, 0.9187], ["O", 0.6502, 0.3006, 0.9604], ["O", 0.8127, 0.0269, 0.6976], ["O", 0.1156, 0.1518, 0.9087], ["Al", 0.7823, 0.6611, 0.9005], ["O", 0.4561, 0.9164, 0.8045], ["Al", 0.3907, 0.4601, 0.8398], ["Al", 0.968, 0.4905, 0.8787], ["Al", 0.4943, 0.6682, 0.6728], ["Y", 0.7001, 0.9921, 0.7846], ["O", 0.3414, 0.6708, 0.6486], ["Al", 0.3282, 0.7997, 0.7759], ["Y", 0.2955, 0.3026, 0.6824], ["O", 0.3484, 0.5218, 0.6933], ["O", 0.0755, 0.0073, 0.8589], ["O", 0.1632, 0.7246, 0.8016], ["O", 0.6619, 0.6912, 0.6972], ["O", 0.5112, 0.0115, 0.6491], ["O", 0.1314, 0.655, 0.8908], ["Al", 0.2741, 0.5451, 0.7266], ["Al", 0.5225, 0.2812, 0.7278], ["O", 0.5164, 0.526, 0.6504], ["Al", 0.9188, 0.8573, 0.7624], ["Al", 0.8329, 0.3043, 0.7464], ["O", 0.9364, 0.1834, 0.856], ["O", 0.7837, 0.3009, 0.8651], ["O", 0.9995, 0.8411, 0.7267], ["O", 0.4564, 0.585, 0.7444]]}, "definitions": "The barrier for holes is the channel's valence edge less the insulator's, and that for electrons is the insulator's conduction edge less the channel's. By our own rule, the glass's valence edge passes over one filled level for every 20 anions, which in oxides usually puts it 0.2 to 0.7 eV under the highest, and with nitrogen can put it further. Its conduction edge passes over up to as many empty levels that are spread over fewer than ten atoms.", "run_times": ["r²SCAN and HSE06 on the channel's crystal (8 atoms): 8 s on 16 vCPUs (Intel Xeon).", "melt, quench and vibrations of the glass with PET-MAD, 6 runs (115 atoms): 1,015 to 2,264 s each on 4 vCPUs (AMD EPYC, Intel Xeon).", "r²SCAN relaxation of the glass in the DFT code, 6 runs (115 atoms): 102 to 998 s each on 16 vCPUs (AMD EPYC, Intel Xeon).", "levels of the glass in the DFT code, once with HSE06 and twice with dielectric-dependent PBE0, 6 runs (115 atoms): 194 to 282 s each on 16 vCPUs (AMD EPYC, Intel Xeon).", "melt and quench of the insulator on the channel with PET-MAD, 10 runs (290 atoms): 808 to 1,648 s each on 16 vCPUs (AMD EPYC, Intel Xeon).", "r²SCAN relaxation of the stack in the DFT code, 10 runs (386 atoms): 159 to 420 s each on 16 vCPUs (AMD EPYC, Intel Xeon)."]}